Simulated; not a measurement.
{"title": "Selective deposition: binding and first reactions of PH₂(tBu) [(tert-butyl)phosphine] on dried amorphous SiO₂, with strained, exposed Si and 1.4 free OH per nm²", "notation": "A star marks what is bound to the surface. tBu is tert-butyl.", "series": [{"series": "Selective deposition: PH₂(tBu) [(tert-butyl)phosphine] on each surface", "what_changes": "the surface"}, {"series": "Selective deposition: each precursor on dried amorphous SiO₂, with strained, exposed Si and 1.4 free OH per nm²", "what_changes": "the precursor"}], "method": {"slab": "The slab was cut from a glass that the learned potential PET-MAD-S 1.6 quenched from the melt, and that r²SCAN+rVV10 relaxed to zero stress. Its lower part is held, and the cut bonds there are capped with H or OH. That potential chose which silanols to condense, and annealed the top, and r²SCAN+rVV10 then chose among several forms. For this record DFT relaxed all but the 34 held atoms of the slab's 95 (Si₂₉H₈O₅₈), in a periodic cell of 12.05 by 12.04 Å at 91° (1.45 nm²) that is 30 Å high.", "dft": "Plane-wave PAW DFT, with a cutoff of 540 eV (around which the plane waves fade out), the Γ point alone, Gaussian smearing of 0.01 eV and a dipole correction. Each gas is one molecule in a box, at the same cutoff. Structures were converged on r²SCAN+rVV10's own forces, to 0.03 eV/Å unless a doubt says otherwise, by our optimiser, in which a learned potential only chooses the next point. Each energy is then a single point with a search for lower electronic states, magnetic ones included. The values in HSE06-D3(BJ), optB88-vdW, rev-vdW-DF2 and ωB97M-V are such single points on r²SCAN+rVV10's structures, and not those methods' own minima or saddles.", "search_for_poses": "Poses of the whole molecule were proposed by the learned potential PET-MAD-S 1.6.0 and another learned potential, from 240 starts and by brief heating. DFT relaxed 6 of the lowest. The bound state is the lowest that stayed whole, of those and of the reactions' own starts, and a lower one may exist.", "search_for_reactions": "The sorts of reaction were chosen by rule, from the molecule's groups and the face's sites. Each was searched with the potential PET-MAD (PET-MAD-S 1.6, learned from r²SCAN without spin), with D3(BJ) added, from many docked starts at a few sites of each kind and from the lowest poses, by climbing from half-made bonds and by driving them. A second search with a learned potential proposed further paths. DFT followed the likeliest paths of the likeliest sorts, going by their tops and by how firmly their products are held. A product is its own path's, and a lower one may lie at another site. A saddle has a negative curvature in DFT, and was followed down on both sides. No barrier was searched for between the gas, the bound state and a path's own start, unless its outcome or doubts say so. A lower path, or another reaction altogether, may exist.", "warnings": "The optimiser's points go through the program's interface for dynamics, which can warn of a trajectory's energy whenever the search jumps to an unrelated structure. A real change of electronic state at a given structure shows against its single point, and is then listed as a doubt.", "states": "All of these are r²SCAN+rVV10's, unless a key names another method. An atom's number is its place in the cell, and a bonded neighbour is any atom within about 1.3 times the sum of the covalent radii, which at a saddle can be a mere contact. Energies count from the surface before the step, with any arriving gas far away. An imaginary wavenumber is from DFT's curvature along a direction that the optimiser's model gave, so its size is a lower limit. A slab's gap and edges are those of the whole thin slab at its k-points, surface states and underside included, so they aren't the material's own. Where a molecule has no bound empty level, its LUMO is a state of its box. The dipole is the whole cell's, and is positive where its positive end is on top. Lists of vibrations hold the other atoms still, and so can give a smaller imaginary one. Positions are those of the molecule and the atoms that hold it, with the vacuum along +z."}, "known_errors": ["This method's transition states missed our check against measurements: r²SCAN+rVV10 put 18 of 19, mostly of small molecules on silicon and metals, lower against the gas than experiments do, and was off by 0.38 eV on average (76% of their mean size, or 3.7 decades in a rate at 250 °C), and rev-vdW-DF2 by 0.30 eV (59%). A second check judged r²SCAN+rVV10's mean errors by pass marks that we fixed beforehand. Its measurements are mostly of small molecules, and its desorptions mostly of weakly bound ones, near 200 K. The 55 free-energy barriers to desorption from metals were 22% off, mostly too high, which passes, but is no better than guessing one value for all (rev-vdW-DF2 was 30% off, mostly too low, and misses). Without Au and Ag r²SCAN+rVV10's error is 32%, which would miss. The 31 on bare oxides and graphite were 18% off, which passes (rev-vdW-DF2 was 29% off, and misses). The 20 prefactors of desorption were 1.5 decades off, mostly too high, which only just passes, but is no better than guessing one value for all. The 16 free-energy barriers to a first reaction on metals were 26% off, mostly too low, which misses (rev-vdW-DF2 was 26% off, mostly too low, and misses). The 14 free-energy barriers to a layer's decomposition on metals were 51% off, mostly too high, which misses, and is no better than guessing one value for all (rev-vdW-DF2 was 50% off, and misses). The worst was four times too high, in a perfect layer that left its fragments no free site, and 3 more layers gave no value. The 10 chances that a precursor reacts at a collision were 4.2 decades off, too high in 8, which misses, and is no better than guessing one value for all (rev-vdW-DF2 was 4.0 decades off, too high in 8, and misses). About half of those references are our estimates from the dose that saturates a face, whereas the calculation is for its best site. The 12 chances that H₂ or CH₄ reacts at a collision with a metal were 1.6 decades off, too high in 12, which passes (rev-vdW-DF2 was 1.0 decades off, too high in 10, and passes). The 43 full layers' densities were 27% off, which misses. On metals the outcome was right for 42 of 43 molecules that react on heating, and 18 of 27 that leave whole, which misses. Another 5 of its slowest cases hadn't ended. No rate was checked for a precursor of Mo, Ru or Hf, on a native oxide, or for any precursor on a layer.", "In r²SCAN+rVV10, 39 bound states moved by 0.02 eV on average (1% of the binding), and by 0.2 eV at most. The tops of 34 fastest reactions moved by 0.11 eV (11% of the barrier): four were lower by 0.1 to 0.5 eV, and three were higher, the worst by 0.8 and 1.2 eV. Once a slower reaction's top fell by 0.5 eV, which made it the fastest. Both searches share their potentials and their rules for sites, so they can miss the same path.", "Outside the rates, energies are electronic ones, extrapolated to no smearing, with no zero-point, thermal or entropy terms and no spin–orbit coupling. They hold for this slab and coverage, and the slab's size wasn't varied for this case.", "The face is one ideal slab, without steps, defects or impurities other than any that its description names, and it carries one such molecule in each cell.", "These are calculated steps on ideal slabs, and no forecast of whether or where a film grows, even where the methods agree. A rule that we built on such steps called 22 of 50 published cases of selective deposition rightly (44%), where always saying “no selectivity” gets 25.", "The dried SiO₂ slab isn't in its lowest form. The values here count from the slab as it was prepared, unless they say otherwise."], "doubts": ["This is one patch of 1.5 nm² of one glass, whose sites differ from each other and from other patches'. It has strained small rings, and hollows about 5 Å deep. Its two silanols are a vicinal pair, with no hydrogen bond. One top Si is strongly flattened, and may be unusually reactive."], "binding": {"value": {"quantity": "adsorption energy, which is negative where it binds. With its sign turned it's the barrier to desorption, if none lies in the way of adsorption", "eV": {"HSE06-D3(BJ)": -1.37, "optB88-vdW": -1.36, "rev-vdW-DF2": -1.18, "ωB97M-V": -1.2}}, "relaxed_poses_above_the_lowest_in_r²SCAN+rVV10_eV": "0.00, 0.00, 0.00, 0.01, 0.61, 0.61. These are the relaxations' own energies, before any search for a lower magnetic state.", "held_by": "1 bond between its P and the face's Si", "shortest_distances_Å": {"its P to the face's Si": 2.32}, "states": {"the surface alone": {"bonded_neighbours_Å": {"O66": "Si71 1.66, Si57 1.67", "Si71": "O65 1.65, O66 1.66, O78 1.67, O90 1.69"}, "bader_charges_e": {"O66": -1.66, "Si71": 3.31}, "gap_eV": {"r²SCAN+rVV10": 5.8, "HSE06-D3(BJ)": 6.91}, "band_edges_from_the_vacuum_eV": {"r²SCAN+rVV10": {"highest_filled": -8.0, "lowest_empty": -2.2}, "HSE06-D3(BJ)": {"highest_filled": -8.93, "lowest_empty": -2.02}}, "dipole_e_Å": -0.41}, "the free molecule": {"bonded_neighbours_Å": {"P96": "H98 1.42, H97 1.42, C100 1.88"}, "bader_charges_e": {"P96": 1.44}, "homo_lumo_gap_eV": {"r²SCAN+rVV10": 5.8, "HSE06-D3(BJ)": 6.07}}, "the bound molecule": {"bonded_neighbours_Å": {"O66": "Si57 1.63, Si71 1.76", "Si71": "O65 1.69, O78 1.73, O90 1.73, O66 1.76, P96 2.32", "P96": "H98 1.41, H97 1.41, C100 1.84, Si71 2.32"}, "bader_charges_e": {"O66": -1.65, "Si71": 3.25, "P96": 1.42, "sum over the atoms from the gas": 0.13}, "gap_eV": {"r²SCAN+rVV10": 5.36, "HSE06-D3(BJ)": 6.35}, "dipole_e_Å": 0.46}}, "vibrations": {"method": "r²SCAN+rVV10, harmonic, with imaginary wavenumbers written as negative", "moving_atoms": "C4H11PSi", "zero_point_energy_less_the_reactants_eV": 0.07, "wavenumbers_per_cm": [3123, 3114, 3098, 3094, 3088, 3084, 3024, 3016, 3010, 2476, 2453, 1507, 1496, 1491, 1475, 1472, 1466, 1422, 1391, 1389, 1233, 1228, 1207, 1084, 1048, 1040, 971, 953, 949, 838, 823, 799, 603, 587, 560, 518, 475, 398, 371, 359, 318, 301, 284, 256, 234, 177, 117, 97, 49, 43, 34]}, "positions_Å": "Si57 11.55 -1.36 12.87; O65 10.38 1.45 13.43; O66 10.39 -0.92 13.93; Si71 9.40 0.46 14.40; O78 8.70 1.92 14.99; O90 7.88 -0.37 14.49; P96 10.27 0.08 16.52; H97 9.42 0.46 17.57; H98 10.44 -1.29 16.76; C99 12.37 0.36 18.29; C100 11.88 0.87 16.94; C101 12.89 0.53 15.83; C102 11.64 2.38 16.97; H103 13.30 0.86 18.54; H104 11.65 0.57 19.09; H105 12.56 -0.72 18.27; H106 13.85 0.99 16.08; H107 12.56 0.92 14.87; H108 13.05 -0.55 15.74; H109 11.27 2.76 16.02; H110 10.92 2.67 17.75; H111 12.58 2.89 17.18"}, "reactions": [{"sort": "loss of a proton from its P–H to the face's O", "equation": "PH₂(tBu) → C₄H₁₀P* + H*, by P–H scission, with the H going to the face's O, opening one of the face's Si–O bonds", "reacting_bonds": {"where_the_path's_search_began": "with the molecule's H brought to an O atom bonded to two Si, and its P to a Si atom bonded to four O, across the bond between those", "bonds_to_form": ["H98–O66", "P96–Si71"], "bonds_to_break": ["P96–H98", "O66–Si71"]}, "outcome": "One saddle was found on the path. At the path's start the molecule had already made a five-fold adduct with the face. Driven back in DFT, that met no clear barrier.", "values": [{"quantity": "barrier, from the bound molecule to the highest saddle", "eV": {"r²SCAN+rVV10": 0.98, "HSE06-D3(BJ)": 0.98, "optB88-vdW": 0.9, "rev-vdW-DF2": 0.91, "ωB97M-V": 1.1}, "agreement": "The slab's 5 methods with dispersion span 0.20 eV, or 20% of r²SCAN+rVV10's value."}, {"quantity": "energy of the highest saddle, from the reactants apart", "eV": {"r²SCAN+rVV10": -0.3, "HSE06-D3(BJ)": -0.39, "optB88-vdW": -0.45, "rev-vdW-DF2": -0.27, "ωB97M-V": -0.1}, "agreement": "The slab's 5 methods with dispersion agree on the sign, and span 0.35 eV, or 117% of r²SCAN+rVV10's value."}, {"quantity": "reaction energy with all the products on the surface, from the reactants apart", "eV": {"r²SCAN+rVV10": -1.36, "HSE06-D3(BJ)": -1.55, "optB88-vdW": -1.46, "ωB97M-V": -1.33}}], "states": [{"state": "the path's start", "is": "a minimum", "lengths_Å": {"H98–O66": 2.91, "P96–Si71": 2.32, "P96–H98": 1.41, "O66–Si71": 1.76}, "bonded_neighbours_Å": {"O66": "Si57 1.63, Si71 1.76", "Si71": "O65 1.69, O78 1.73, O90 1.73, O66 1.76, P96 2.32", "P96": "H97 1.41, H98 1.41, C100 1.84, Si71 2.32", "H98": "P96 1.41"}, "bader_charges_e": {"O66": -1.65, "Si71": 3.25, "P96": 1.43, "H98": -0.51, "sum over the atoms from the gas": 0.13}, "gap_eV": {"r²SCAN+rVV10": 5.36, "HSE06-D3(BJ)": 6.35}, "dipole_e_Å": 0.47}, {"state": "the saddle", "is": "a saddle", "energy_eV": -0.3, "lengths_Å": {"H98–O66": 1.6, "P96–Si71": 2.25, "P96–H98": 1.46, "O66–Si71": 2.84}, "angles_deg": {"P96–H98–O66": 121, "Si71–O66–H98": 74, "H98–P96–Si71": 98, "O66–Si71–P96": 62}, "imaginary_wavenumber_per_cm": 693, "bonded_neighbours_Å": {"O66": "Si57 1.57", "Si71": "O65 1.63, O78 1.63, O90 1.66, P96 2.25", "P96": "H97 1.41, H98 1.46, C100 1.85, Si71 2.25", "H98": "P96 1.46"}, "bader_charges_e": {"O66": -1.54, "Si71": 3.18, "P96": 0.83, "H98": 0.04, "sum over the atoms from the gas": 0.12}, "gap_eV": {"r²SCAN+rVV10": 4.68, "HSE06-D3(BJ)": 5.53}, "dipole_e_Å": 0.44}, {"state": "the path's end", "is": "a minimum", "energy_eV": -1.36, "lengths_Å": {"H98–O66": 0.97, "P96–Si71": 2.24, "P96–H98": 2.3, "O66–Si71": 3.17}, "bonded_neighbours_Å": {"O66": "H98 0.97, Si57 1.61", "Si71": "O78 1.63, O65 1.65, O90 1.67, P96 2.24", "P96": "H97 1.42, C100 1.88, Si71 2.24", "H98": "O66 0.97"}, "bader_charges_e": {"O66": -1.48, "Si71": 3.1, "P96": 0.27, "H98": 0.61, "sum over the atoms from the gas": 0.09}, "gap_eV": {"r²SCAN+rVV10": 4.65, "HSE06-D3(BJ)": 5.33}, "dipole_e_Å": 0.01}], "vibrations_at_its_top": {"method": "r²SCAN+rVV10, harmonic, with imaginary wavenumbers written as negative", "moving_atoms": "C4H11OPSi", "zero_point_energy_less_the_reactants_eV": -0.0, "wavenumbers_per_cm": [3123, 3117, 3099, 3097, 3090, 3087, 3021, 3018, 3013, 2426, 2049, 1504, 1494, 1489, 1472, 1469, 1464, 1423, 1394, 1389, 1232, 1224, 1204, 1049, 1041, 970, 950, 948, 945, 856, 824, 819, 686, 674, 595, 587, 543, 404, 388, 359, 334, 314, 285, 280, 276, 267, 224, 185, 161, 108, 51, 43, 33, -690]}, "positions_Å": {"the saddle": "Si57 11.58 10.43 12.81; O65 10.03 13.32 13.45; O66 10.62 10.58 14.05; Si71 8.98 12.83 14.59; O78 8.39 14.28 15.06; O90 7.63 11.86 14.56; P96 10.18 11.95 16.28; H97 9.36 11.91 17.43; H98 10.55 10.69 15.64; C99 12.27 12.22 18.02; C100 11.66 12.93 16.80; C101 12.66 12.94 15.64; C102 11.22 14.35 17.15; H103 13.15 12.77 18.34; H104 11.57 12.19 18.86; H105 12.58 11.20 17.77; H106 13.54 13.53 15.94; H107 12.24 13.39 14.74; H108 13.00 11.93 15.40; H109 10.80 14.88 16.30; H110 10.48 14.36 17.96; H111 12.09 14.92 17.49", "the path's end": "Si57 11.70 10.33 12.67; O65 10.01 13.27 13.46; O66 10.61 10.31 13.86; Si71 9.00 12.91 14.71; O78 8.39 14.39 15.02; O90 7.65 11.93 14.60; P96 10.20 11.99 16.36; H97 9.22 12.22 17.36; H98 10.81 10.41 14.81; C99 12.17 12.65 18.13; C100 11.51 13.24 16.88; C101 12.55 13.33 15.75; C102 10.94 14.61 17.20; H103 12.97 13.31 18.46; H104 11.45 12.54 18.95; H105 12.60 11.66 17.93; H106 13.37 13.98 16.07; H107 12.12 13.76 14.84; H108 12.97 12.35 15.51; H109 10.50 15.09 16.32; H110 10.17 14.55 17.97; H111 11.73 15.27 17.55"}}, {"sort": "scission of its P–H bond", "equation": "PH₂(tBu) → PH(tBu)* + H*, opening one of the face's Si–O bonds", "reacting_bonds": {"where_the_path's_search_began": "with the molecule's P brought to an O atom bonded to two Si, and its H to a Si atom bonded to four O, across the bond between those", "bonds_to_form": ["P96–O66", "H97–Si71"], "bonds_to_break": ["P96–H97", "O66–Si71"]}, "outcome": "Two saddles were found on the path.", "values": [{"quantity": "barrier, from the bound molecule to the highest saddle", "eV": {"r²SCAN+rVV10": 1.28, "HSE06-D3(BJ)": 1.2, "optB88-vdW": 1.38, "rev-vdW-DF2": 1.36, "ωB97M-V": 1.38}, "agreement": "The slab's 5 methods with dispersion span 0.18 eV, or 14% of r²SCAN+rVV10's value."}, {"quantity": "energy of the highest saddle, from the reactants apart", "eV": {"r²SCAN+rVV10": 0.0, "HSE06-D3(BJ)": -0.17, "optB88-vdW": 0.02, "rev-vdW-DF2": 0.18, "ωB97M-V": 0.18}, "agreement": "The slab's 5 methods with dispersion disagree on the sign, and span 0.35 eV."}, {"quantity": "reaction energy with all the products on the surface, from the reactants apart", "eV": {"r²SCAN+rVV10": -0.81, "HSE06-D3(BJ)": -1.01, "optB88-vdW": -0.86, "rev-vdW-DF2": -0.66, "ωB97M-V": -0.77}, "agreement": "The slab's 5 methods with dispersion agree on the sign, and span 0.35 eV, or 43% of r²SCAN+rVV10's value."}], "states": [{"state": "saddle 2", "is": "a saddle", "energy_eV": 0.0, "lengths_Å": {"P96–O66": 1.69, "H97–Si71": 1.91, "P96–H97": 1.72, "O66–Si71": 3.25}, "angles_deg": {"H97–P96–O66": 173, "Si71–O66–P96": 36, "P96–H97–Si71": 72, "O66–Si71–H97": 77}, "imaginary_wavenumber_per_cm": 391, "bonded_neighbours_Å": {"O66": "Si57 1.62, P96 1.69", "Si71": "O78 1.64, O90 1.67, O65 1.68, P96 2.13", "P96": "H98 1.39, H97 1.72, O66 1.69, C100 1.87, Si71 2.13", "H97": "P96 1.72"}, "bader_charges_e": {"O66": -1.64, "Si71": 3.19, "P96": 1.35, "H97": -0.48, "sum over the atoms from the gas": 0.15}, "gap_eV": {"r²SCAN+rVV10": 4.07, "HSE06-D3(BJ)": 4.77}, "dipole_e_Å": -0.02}, {"state": "the path's end", "is": "a minimum", "energy_eV": -0.81, "lengths_Å": {"P96–O66": 1.6, "H97–Si71": 1.48, "P96–H97": 2.69, "O66–Si71": 3.4}, "bonded_neighbours_Å": {"O66": "P96 1.60, Si57 1.64", "Si71": "H97 1.48, O78 1.67, O65 1.69, O90 1.74, P96 2.39", "P96": "H98 1.41, O66 1.60, C100 1.85, Si71 2.39", "H97": "Si71 1.48"}, "bader_charges_e": {"O66": -1.64, "Si71": 3.16, "P96": 1.74, "H97": -0.71, "sum over the atoms from the gas": 0.19}, "gap_eV": {"r²SCAN+rVV10": 4.53, "HSE06-D3(BJ)": 5.3}, "dipole_e_Å": 0.04, "other_bonds_since_the_reactants": "Si71–P96 formed"}]}, {"sort": "scission of its P–tBu bond", "equation": "PH₂(tBu) → PH₂* + tBu*, opening one of the face's Si–O bonds", "reacting_bonds": {"where_the_path's_search_began": "with the molecule's P brought to an O atom bonded to two Si, and its C to a Si atom bonded to four O, across the bond between those", "bonds_to_form": ["P96–O66", "C100–Si71"], "bonds_to_break": ["P96–C100", "O66–Si71"]}, "outcome": "Two saddles were found on the path. The product has a lower form, which a learned potential found and DFT relaxed, and the way to it wasn't calculated. The reaction energy is that form's.", "values": [{"quantity": "barrier, from the bound molecule to the highest saddle", "eV": {"r²SCAN+rVV10": 1.93, "HSE06-D3(BJ)": 1.9, "optB88-vdW": 1.96, "rev-vdW-DF2": 1.93, "ωB97M-V": 2.11}, "agreement": "The slab's 5 methods with dispersion span 0.21 eV, or 11% of r²SCAN+rVV10's value."}, {"quantity": "energy of the highest saddle, from the reactants apart", "eV": {"r²SCAN+rVV10": 0.66, "HSE06-D3(BJ)": 0.52, "optB88-vdW": 0.61, "rev-vdW-DF2": 0.75, "ωB97M-V": 0.91}, "agreement": "The slab's 5 methods with dispersion agree on the sign, and span 0.39 eV, or 59% of r²SCAN+rVV10's value."}, {"quantity": "reaction energy with all the products on the surface, from the reactants apart", "eV": {"r²SCAN+rVV10": -0.79, "HSE06-D3(BJ)": -0.9, "optB88-vdW": -1.0, "rev-vdW-DF2": -0.72, "ωB97M-V": -0.95}, "agreement": "The slab's 5 methods with dispersion agree on the sign, and span 0.28 eV, or 35% of r²SCAN+rVV10's value."}], "states": [{"state": "saddle 2", "is": "a saddle", "energy_eV": 0.66, "lengths_Å": {"P96–O66": 1.65, "C100–Si71": 2.56, "P96–C100": 2.42, "O66–Si71": 3.27}, "angles_deg": {"C100–P96–O66": 172, "Si71–O66–P96": 35, "P96–C100–Si71": 51, "O66–Si71–C100": 88}, "imaginary_wavenumber_per_cm": 191, "bonded_neighbours_Å": {"O66": "Si57 1.62, P96 1.65", "Si71": "O78 1.64, O65 1.68, O90 1.69, P96 2.13", "P96": "H97 1.39, H98 1.40, O66 1.65, Si71 2.13", "C100": "C101 1.53, C102 1.53, C99 1.54"}, "bader_charges_e": {"O66": -1.64, "Si71": 3.15, "P96": 1.57, "C100": -0.26, "sum over the atoms from the gas": 0.19}, "gap_eV": {"r²SCAN+rVV10": 3.25, "HSE06-D3(BJ)": 3.86}, "dipole_e_Å": -0.16}, {"state": "the settled product", "bonded_neighbours_Å": {"O66": "Si57 1.63, P96 1.67", "Si71": "O78 1.63, O65 1.65, O90 1.70, C100 1.89", "P96": "H97 1.42, H98 1.42, O66 1.67", "C100": "C101 1.53, C99 1.54, C102 1.55, Si71 1.89"}, "bader_charges_e": {"O66": -1.62, "Si71": 3.19, "P96": 1.85, "C100": -0.68}, "gap_eV": {"r²SCAN+rVV10": 4.44, "HSE06-D3(BJ)": 5.2}, "dipole_e_Å": -0.19}]}], "other_sorts_that_were_searched": [{"sort": "exchange of its tBu with the face's O–H", "equation": "O–H* + PH₂(tBu) → O–PH₂* + isobutane", "outcome": "The potential ranked it behind those above, so DFT didn't follow it."}, {"sort": "exchange of its H with the face's O–H", "equation": "O–H* + PH₂(tBu) → O–PH(tBu)* + H₂", "outcome": "The potential ranked it behind those above, so DFT didn't follow it."}], "rates": {"about": "Rates are by transition-state theory, from each named method's energies on r²SCAN+rVV10's structures, with a value for each temperature. The spread is the range of the methods' logarithms. rev-vdW-DF2 and optB88-vdW are close kin, so their agreement shows little. Gases are ideal, with their translation, rigid rotation, symmetry number and spin. Calculated vibrations are r²SCAN+rVV10's harmonic ones, of the whole molecule and of the surface's light atoms that it engages. A small imaginary one counts as real, and any under 50 cm⁻¹ is raised to that. Estimated vibrations come from a rule of ours, which turns a gas's rigid motions into soft vibrations and is fitted to calculated ones, so their prefactors are only typical ones. On 919 calculated states, most of them outside that fit, it misses the free energy's thermal part by 12% on average (about 13-fold in a rate at 280 °C), and by far more with bulky ligands, so it's shifted to match a like calculated state where there is one. Every site is taken to cover 0.2 nm², to match the calculated one, to ignore its neighbours and to trap each molecule that strikes it while it's empty. Desorption follows from that by detailed balance. “At once” marks a constant over kT/h, about 10¹³ s⁻¹, where this theory fails and no spread is given. A reaction's rate is how fast an unreacted site is converted for good, if that were its only reaction. A product can fall back until its by-product leaves, or until a further step uses it up, which is assumed to take a second. Only the time that a site spends unreacted is counted, so a rate can exceed that step's. The rate includes the wait for a molecule, so it can't exceed the collisions, and methods that all reach that limit may still differ on the barrier. Tunnelling, other conformers and a weakly bound molecule's free gliding are left out, so the spread isn't the whole error. These are single steps on an ideal face, and not rates of growth.", "celsius": [150, 250, 350, 450], "gas_pressure_Pa": 10, "log10_collisions_with_a_site_per_second": [4.4, 4.4, 4.3, 4.3], "the_whole_molecule": {"vibrations": "calculated", "entropy_of_adsorption_J_per_mol_K_at_250_C_and_1_bar": -177, "desorption": {"log10_prefactor_per_second_at_250_C": 17.4, "arrhenius_activation_energy_eV_at_250_C": {"r²SCAN+rVV10": 1.14, "rev-vdW-DF2": 1.04, "optB88-vdW": 1.22, "HSE06-D3(BJ)": 1.23, "ωB97M-V": 1.07}, "log10_rate_constant_per_second": {"rev-vdW-DF2": [5.0, 7.4, 9.0, 10.1], "optB88-vdW": [2.9, 5.7, 7.5, 8.9], "HSE06-D3(BJ)": [2.7, 5.5, 7.4, 8.8], "ωB97M-V": [4.7, 7.2, 8.8, 9.9]}}, "log10_share_of_sites_taken_if_it_did_not_react": {"r²SCAN+rVV10": [-0.1, -2.1, -5.1], "rev-vdW-DF2": [-0.7, -3.0, -4.7, -5.8], "optB88-vdW": [0.0, -1.3, -3.2, -4.6], "HSE06-D3(BJ)": [0.0, -1.2, -3.1, -4.5], "ωB97M-V": [-0.5, -2.8, -4.4, -5.6]}}, "reactions": [{"equation": "PH₂(tBu) → C₄H₁₀P* + H*, by P–H scission, with the H going to the face's O, opening one of the face's Si–O bonds", "note": "By r²SCAN+rVV10 at 150 °C its product mostly falls back, so its rate rests on the assumed further step, and would be higher if that is quicker.", "vibrations": "calculated", "over_its_transition_state_from_the_bound_molecule": {"log10_prefactor_per_second_at_250_C": 13.1, "arrhenius_activation_energy_eV_at_250_C": {"r²SCAN+rVV10": 0.93, "rev-vdW-DF2": 0.86, "optB88-vdW": 0.86, "HSE06-D3(BJ)": 0.94, "ωB97M-V": 1.06}, "log10_rate_constant_per_second": {"r²SCAN+rVV10": [1.9, 4.1, 5.5, 6.6], "rev-vdW-DF2": [2.8, 4.8, 6.1, 7.1], "optB88-vdW": [2.9, 4.8, 6.1, 7.1], "HSE06-D3(BJ)": [1.9, 4.1, 5.5, 6.6], "ωB97M-V": [0.5, 2.9, 4.5, 5.7], "spread": [2.4, 1.9, 1.6, 1.4]}}, "log10_reverse_rate_constant_per_second": {"r²SCAN+rVV10": [1.1, 3.4, 4.9, 6.0], "rev-vdW-DF2": [1.9, 4.0, 5.5], "optB88-vdW": [1.9, 4.0, 5.5], "HSE06-D3(BJ)": [0.1, 2.6, 4.2, 5.4], "ωB97M-V": [-0.7, 1.9, 3.7, 5.0]}, "log10_rate_of_first_reaching_its_product_per_site_per_second": {"r²SCAN+rVV10": [1.8, 2.0, 1.7, 1.4], "rev-vdW-DF2": [2.1, 1.7, 1.4, 1.3], "optB88-vdW": [2.8, 3.4, 2.9, 2.5], "HSE06-D3(BJ)": [1.9, 2.9, 2.4, 2.1], "ωB97M-V": [0.1, 0.1, 0.1, 0.1], "spread": [2.7, 3.3, 2.8, 2.4]}, "log10_rate_per_site_per_second_if_it_were_the_only_reaction": {"r²SCAN+rVV10": [0.7, -1.4, -3.3, -4.6], "rev-vdW-DF2": [0.2, -2.3, -4.0, -5.2], "optB88-vdW": [0.9, -0.5, -2.5, -4.0], "HSE06-D3(BJ)": [1.6, 0.3, -1.8, -3.3], "ωB97M-V": [0.0, -1.8, -3.6, -4.9], "spread": [1.6, 2.6, 2.2, 1.9]}}, {"equation": "PH₂(tBu) → PH(tBu)* + H*, opening one of the face's Si–O bonds", "note": "By r²SCAN+rVV10 at 150 °C its product mostly falls back, so its rate rests on the assumed further step, and would be higher if that is quicker.", "vibrations": "calculated and estimated", "over_its_transition_state_from_the_bound_molecule": {"log10_prefactor_per_second_at_250_C": 13.1, "log10_rate_constant_per_second": {"r²SCAN+rVV10": [-1.0, 1.7, 3.5, 4.9], "rev-vdW-DF2": [-1.9, 1.0, 2.9, 4.3], "optB88-vdW": [-2.2, 0.7, 2.7, 4.2], "HSE06-D3(BJ)": [-0.1, 2.4, 4.2, 5.4], "ωB97M-V": [-2.2, 0.7, 2.7, 4.2], "spread": [2.1, 1.7, 1.5, 1.2]}}, "log10_rate_per_site_per_second_if_it_were_the_only_reaction": {"r²SCAN+rVV10": [-5.9, -6.7, -7.7, -8.5], "rev-vdW-DF2": [-7.1, -9.0, -9.5], "optB88-vdW": [-6.1, -6.3, -7.3, -8.1], "HSE06-D3(BJ)": [-4.6, -4.9, -6.2, -7.1], "ωB97M-V": [-5.9, -7.1, -8.1, -8.7]}}, {"equation": "PH₂(tBu) → PH₂* + tBu*, opening one of the face's Si–O bonds", "note": "By r²SCAN+rVV10 at 350 °C its product mostly falls back, so its rate rests on the assumed further step, and would be higher if that is quicker.", "vibrations": "calculated and estimated", "over_its_transition_state_from_the_bound_molecule": {"log10_prefactor_per_second_at_250_C": 13.1, "log10_rate_constant_per_second": {"r²SCAN+rVV10": [-5.1, -2.2, -0.1], "rev-vdW-DF2": [-5.1, -2.2, -0.1], "optB88-vdW": [-9.8, -5.4, -2.4, -0.3], "HSE06-D3(BJ)": [-9.0, -4.8, -1.9, 0.2], "ωB97M-V": [-11.5, -6.8, -3.6, -1.3]}}, "log10_rate_per_site_per_second_if_it_were_the_only_reaction": {"r²SCAN+rVV10": [-9.5, -7.4, -7.9, -8.6], "rev-vdW-DF2": [-10.1, -8.5, -9.1], "optB88-vdW": [-9.8, -6.7, -6.3, -7.1], "HSE06-D3(BJ)": [-9.0, -6.2, -7.0, -7.8], "ωB97M-V": [-12.0, -9.6, -8.1, -7.6]}}]}, "run_times": ["placing of the adsorbate's starts, by geometry alone: 3 s on 4 vCPUs (AMD EPYC).", "relaxations with a learned potential, and not DFT, 2 runs (111 atoms): 2 to 64 s each on one shared H100.", "anneals by molecular dynamics, and relaxations with a learned potential, and not DFT, 4 runs (111 atoms): 12 to 99 s each on one shared H100.", "search for poses with the learned potential PET-MAD-S 1.6.0 and D3 (111 atoms): 1,469 s on 16 vCPUs (AMD EPYC).", "r²SCAN+rVV10 relaxation, with the learned potential PET-MAD choosing the steps, 13 runs (95 to 111 atoms): 46 to 164 s each on 16 vCPUs (AMD EPYC, Intel Xeon).", "r²SCAN+rVV10 single point, with a search for lower electronic states, 21 runs (95 to 111 atoms): 46 to 379 s each on 16 vCPUs (AMD EPYC, Intel Xeon).", "r²SCAN+rVV10 relaxation of a molecule in the DFT code, with the learned potential PET-MAD choosing the steps (16 atoms): 54 s on 8 vCPUs (Intel Xeon).", "r²SCAN+rVV10 single point of a molecule in the DFT code, with a search for lower electronic states (16 atoms): 106 s on 8 vCPUs (Intel Xeon).", "search for the step's paths with the learned potential PET-MAD and D3(BJ), 5 runs (111 atoms): 1,833 to 7,896 s each on 16 vCPUs (AMD EPYC).", "first guesses at the step's saddles with the learned potential PET-MAD and D3(BJ), 5 runs (111 atoms): 359 to 656 s each on 16 vCPUs (AMD EPYC).", "searches for saddles and their ends with a learned potential, and not DFT, 14 runs (111 atoms): 25 to 345 s each on one shared H100.", "turning groups about their bonds, with no energies, 4 runs: 2 to 4 s each on 4 vCPUs (AMD EPYC).", "checks of the proposed structures with the learned potential PET-MAD and D3(BJ), 4 runs (111 atoms): 161 to 274 s each on 8 vCPUs (AMD EPYC).", "r²SCAN+rVV10 search for saddles and their ends in the DFT code, with the learned potential PET-MAD choosing the steps, 3 runs (111 atoms): 682 to 1,566 s each on 32 vCPUs (AMD EPYC, Intel Xeon).", "rev-vdW-DF2 single point of a molecule in the DFT code, with a search for lower electronic states (16 atoms): 23 s on 8 vCPUs (AMD EPYC).", "optB88-vdW single point of a molecule in the DFT code, with a search for lower electronic states (16 atoms): 24 s on 8 vCPUs (AMD EPYC).", "HSE06-D3(BJ) single point of a molecule in the DFT code, with a search for lower electronic states (16 atoms): 31 s on 8 vCPUs (AMD EPYC).", "ωB97M-V single point of a molecule in the DFT code, with a search for lower electronic states (16 atoms): 93 s on 8 vCPUs (AMD EPYC).", "rev-vdW-DF2 single point, with a search for lower electronic states, 3 runs (95 to 111 atoms): 46 to 182 s each on 16 vCPUs (AMD EPYC, Intel Xeon).", "optB88-vdW single point, with a search for lower electronic states, 3 runs (95 to 111 atoms): 40 to 73 s each on 16 vCPUs (AMD EPYC).", "HSE06-D3(BJ) single point, with a search for lower electronic states, 3 runs (95 to 111 atoms): 174 to 245 s each on 16 vCPUs (AMD EPYC).", "ωB97M-V single point, with a search for lower electronic states, 3 runs (95 to 111 atoms): 388 to 515 s each on 16 vCPUs (AMD EPYC).", "rev-vdW-DF2 single points on 3 structures in the DFT code, with a search for lower electronic states (111 atoms): 103 s on 16 vCPUs (AMD EPYC).", "optB88-vdW single points on 3 structures in the DFT code, with a search for lower electronic states (111 atoms): 102 s on 16 vCPUs (AMD EPYC).", "HSE06-D3(BJ) single points on 3 structures in the DFT code, with a search for lower electronic states (111 atoms): 818 s on 16 vCPUs (AMD EPYC).", "ωB97M-V single points on 3 structures in the DFT code, with a search for lower electronic states (111 atoms): 1,296 s on 16 vCPUs (AMD EPYC).", "rev-vdW-DF2 single points on 4 structures in the DFT code, with a search for lower electronic states, 2 runs (111 atoms): 264 to 650 s each on 16 vCPUs (Intel Xeon).", "optB88-vdW single points on 4 structures in the DFT code, with a search for lower electronic states, 2 runs (111 atoms): 141 to 204 s each on 16 vCPUs (AMD EPYC).", "HSE06-D3(BJ) single points on 4 structures in the DFT code, with a search for lower electronic states, 2 runs (111 atoms): 1,455 to 2,147 s each on 16 vCPUs (Intel Xeon).", "ωB97M-V single points on 4 structures in the DFT code, with a search for lower electronic states, 2 runs (111 atoms): 1,880 to 4,048 s each on 16 vCPUs (AMD EPYC, Intel Xeon).", "r²SCAN+rVV10 force constants by finite differences in the DFT code, 8 runs (95 to 111 atoms): 200 to 1,834 s each on 16 vCPUs (AMD EPYC, Intel Xeon).", "r²SCAN+rVV10 force constants by finite differences in the DFT code (16 atoms): 403 s on 8 vCPUs (AMD EPYC).", "r²SCAN+rVV10 search for saddles and their ends in the DFT code, with the learned potential PET-MAD choosing the steps (111 atoms): 844 s on 16 vCPUs (Intel Xeon)."]}